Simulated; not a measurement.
{"material": "Ni(111) on BeO(10−10) (wurtzite structure)", "family": "metal films on oxides and halides", "design": {"metal": "Ni(111)", "substrate": "BeO(10-10)"}, "interface": "Ni(111) on BeO(10−10) (wurtzite structure)", "metal_structure": "fcc", "model": "A clean film on a clean face, at 0 K. It is strained to a common cell with at least six of its atoms to a layer, and never to a smaller one or a multiple of that, even where the two lattices match, so it usually meets the face at many different sites. The work of adhesion is the work to part them, or twice the metal's surface energy if that is less. The contact angle follows from it by the Young–Dupré equation.", "method": "r²SCAN+rVV10 with PAW at 450 eV, in the DFT code. The learned potential PET-MAD searched for the face's reconstruction and the film's placing, and DFT relaxed the lowest that it found, with the ceramic's lower half held and the film's outer layers rigid. There is no dipole correction. Each material's crystal and surface energy, and an insulator's band edges, were calculated once beforehand, and aren't among this design's timed runs.", "check_against_measurements": {"summary": "The work of adhesion was compared with published wetting, mostly read at second hand (Harding 1970, Ogino 1973, Li 1992, Gladkikh 2015, and others). Nearly all is of liquid drops, whose works were divided by 0.78, the median ratio of the liquids' measured tensions to the calculated surface energies. On 46 pairs, changes were 0.73 J/m² off, against 0.84 for predicting none, but changes of substrate alone were no better than predicting none, and Fe, Co and Ni on silica came out about 1 J/m² too low. So the least change is supported only for a change of metal. A single contact angle, fitted to all pairs, does better, at 0.60. Pairs that reacted in the laboratory were left out, though some are allowed here, such as Ti on MgO. The angle was not scored, and the height and the barrier are unchecked. Three pairs that were found later, on Y₂O₃ and BaTiO₃, were missed by 0.4 to 0.6 J/m², and leave those figures nearly as they are. Only 16 of the listed crystals were compared, so the rest are unchecked, as are films of Sb, Bi and compounds.", "properties": {"work of adhesion": {"bar": "missed, with an error in a change of 0.73 J/m² where at most 0.45 was allowed, and 73% of signs right where 80% were needed", "least_change_taken_as_resolved": "0.8 J/m²"}}, "failed": {"a work of adhesion's change between two substrates": "an error in a change of 0.68 J/m², against a bar of 0.45 and 0.60 for predicting no change"}}, "warnings": ["The pair was screened for reactions by a potential with no spin, which can miss this metal's."], "work_of_adhesion_J_per_m2": 0.94, "work_to_part_J_per_m2": 0.94, "work_to_part_before_sides_relax_J_per_m2": 1.57, "work_to_part_by_PET_MAD_J_per_m2": 0.73, "given_back_as_sides_relax_J_per_m2": {"film": 0.22, "ceramic": 0.41}, "contact_angle_degrees": 128, "metal_surface_energy_J_per_m2": 2.47, "ceramic_surface_energy_mean_of_both_faces_J_per_m2": 1.71, "first_layer_above_highest_ceramic_atom_angstrom": 2.14, "first_layer_to_nearest_ceramic_atom": {"Ni–Be": {"least_angstrom": 2.36, "mean_angstrom": 2.63, "film_atoms": 9, "film_atoms_near_the_least": 6, "near_means_within_angstrom": 0.35}, "Ni–O": {"least_angstrom": 2.11, "mean_angstrom": 2.55, "film_atoms": 9, "film_atoms_near_the_least": 4, "near_means_within_angstrom": 0.35}}, "in_the_top_angstrom_of_a_cell_of_the_bare_face": "2 O and 2 Be", "area_angstrom2": 46.9, "film_principal_strains": [0.0674, -0.0621], "angle_as_laid_between_film_shortest_in_plane_bond_and_face_shortest_repeat_degrees": 22.1, "k_mesh": [4, 4, 1], "electron_barrier_with_HSE06_edges_eV": 5.33, "ceramic_HSE06_gap_on_its_mesh_eV": 9.63, "barrier_range_over_the_middle_atoms_eV": 0.53, "barrier_definition": "The bulk's HSE06 conduction edge, lined up on the electrostatic potential at the slab's middle atoms, less the slab's r²SCAN+rVV10 Fermi level. The range is the span of those atoms' line-ups. That span is between single sites of a thin, relaxed slab, and isn't the mean's error. In 173 test designs the innermost atoms alone moved the mean by at most about 0.25 eV.", "bulk_HSE06_and_r2SCAN_edges_seconds_on_16_CPUs": 11, "structure_relaxed_by_PET_MAD": {"cell_angstrom": [[5.373, 4.362, 0.0], [-5.373, 4.362, 0.0], [0.0, 0.0, 26.772]], "elements": ["Be", "Be", "Be", "Be", "O", "O", "O", "O", "Be", "Be", "Be", "Be", "O", "O", "O", "O", "Be", "Be", "Be", "Be", "O", "O", "O", "O", "Be", "Be", "Be", "Be", "O", "O", "O", "O", "Be", "Be", "Be", "Be", "O", "O", "O", "O", "Be", "Be", "Be", "Be", "O", "O", "O", "O", "Be", "Be", "Be", "Be", "O", "O", "O", "O", "Be", "Be", "Be", "Be", "O", "O", "O", "O", "Ni", "Ni", "Ni", "Ni", "Ni", "Ni", "Ni", "Ni", "Ni", "Ni", "Ni", "Ni", "Ni", "Ni", "Ni", "Ni", "Ni", "Ni", "Ni", "Ni", "Ni", "Ni", "Ni", "Ni", "Ni", "Ni", "Ni", "Ni", "Ni", "Ni", "Ni", "Ni", "Ni", "Ni", "Ni", "Ni"], "positions_angstrom": [[-0.0, 3.52, 5.75], [-2.687, 3.52, 5.75], [2.686, 3.52, 5.75], [-0.0, 7.883, 5.75], [-0.001, 6.415, 5.5], [-2.688, 6.415, 5.5], [2.686, 6.415, 5.5], [-0.001, 2.053, 5.5], [-1.344, 5.857, 6.079], [1.343, 1.495, 6.079], [1.343, 5.857, 6.079], [-1.344, 1.495, 6.079], [4.029, 4.211, 6.15], [1.342, 4.211, 6.15], [-4.031, 4.211, 6.15], [-1.344, 4.211, 6.15], [-1.344, 4.408, 7.84], [-4.03, 4.408, 7.84], [1.343, 4.408, 7.84], [4.03, 4.408, 7.84], [-1.344, 6.016, 7.819], [1.343, 1.653, 7.819], [1.343, 6.016, 7.819], [-1.344, 1.653, 7.819], [-0.0, 6.549, 8.544], [2.687, 2.186, 8.544], [-2.687, 2.186, 8.544], [-0.0, 2.186, 8.544], [-0.0, 8.196, 8.544], [2.687, 3.834, 8.544], [-2.687, 3.834, 8.544], [-0.0, 3.834, 8.544], [-0.003, 4.374, 10.121], [-2.686, 4.374, 10.118], [2.683, 4.374, 10.126], [-0.001, 0.012, 10.125], [-0.004, 6.011, 10.141], [-2.686, 6.01, 10.138], [2.684, 6.006, 10.134], [0.002, 1.644, 10.134], [-1.348, 6.575, 10.837], [1.342, 2.202, 10.833], [1.344, 6.562, 10.829], [-1.345, 2.19, 10.829], [4.027, 3.842, 10.878], [1.338, 3.834, 10.868], [-4.027, 3.83, 10.859], [-1.344, 3.824, 10.855], [-1.338, 3.658, 12.502], [-4.02, 3.665, 12.511], [1.322, 3.671, 12.53], [4.021, 3.681, 12.55], [-1.356, 6.408, 12.517], [1.342, 2.027, 12.507], [1.344, 6.394, 12.513], [-1.344, 2.012, 12.506], [-0.006, 5.811, 13.094], [-2.687, 5.771, 13.11], [2.677, 5.789, 13.146], [0.003, 1.424, 13.125], [0.026, 8.592, 13.203], [2.655, 4.218, 13.232], [-2.667, 4.197, 13.197], [-0.029, 4.26, 13.193], [-2.964, 5.855, 15.449], [-1.032, 7.089, 15.439], [-3.236, 8.263, 15.198], [-0.358, 4.731, 15.199], [0.516, 8.778, 15.175], [-1.68, 9.935, 15.402], [1.336, 6.319, 15.408], [0.227, 11.184, 15.41], [2.967, 7.941, 15.138], [-1.818, 4.907, 17.257], [-0.035, 6.328, 17.354], [-2.513, 7.314, 17.314], [-4.81, 8.302, 17.277], [1.694, 7.874, 17.232], [-0.71, 8.75, 17.284], [-3.041, 9.751, 17.334], [1.052, 10.21, 17.356], [-1.314, 11.291, 17.265], [-0.91, 3.903, 19.271], [0.881, 5.357, 19.271], [-1.508, 6.327, 19.271], [-3.896, 7.296, 19.271], [2.672, 6.811, 19.271], [0.284, 7.781, 19.271], [-2.105, 8.75, 19.271], [2.075, 9.235, 19.271], [-0.314, 10.204, 19.271], [-2.901, 6.165, 21.272], [-1.11, 7.619, 21.272], [-3.498, 8.589, 21.272], [-0.512, 5.196, 21.272], [0.682, 9.073, 21.272], [-1.706, 10.043, 21.272], [1.279, 6.65, 21.272], [0.085, 11.497, 21.272], [3.07, 8.104, 21.272]]}, "structure_relaxed_by_DFT": {"cell_angstrom": [[5.373, 4.362, 0.0], [-5.373, 4.362, 0.0], [0.0, 0.0, 26.772]], "elements": ["Be", "Be", "Be", "Be", "O", "O", "O", "O", "Be", "Be", "Be", "Be", "O", "O", "O", "O", "Be", "Be", "Be", "Be", "O", "O", "O", "O", "Be", "Be", "Be", "Be", "O", "O", "O", "O", "Be", "Be", "Be", "Be", "O", "O", "O", "O", "Be", "Be", "Be", "Be", "O", "O", "O", "O", "Be", "Be", "Be", "Be", "O", "O", "O", "O", "Be", "Be", "Be", "Be", "O", "O", "O", "O", "Ni", "Ni", "Ni", "Ni", "Ni", "Ni", "Ni", "Ni", "Ni", "Ni", "Ni", "Ni", "Ni", "Ni", "Ni", "Ni", "Ni", "Ni", "Ni", "Ni", "Ni", "Ni", "Ni", "Ni", "Ni", "Ni", "Ni", "Ni", "Ni", "Ni", "Ni", "Ni", "Ni", "Ni", "Ni", "Ni"], "positions_angstrom": [[-0.0, 3.52, 5.75], [-2.687, 3.52, 5.75], [2.686, 3.52, 5.75], [-0.0, 7.883, 5.75], [-0.001, 6.415, 5.5], [-2.688, 6.415, 5.5], [2.686, 6.415, 5.5], [-0.001, 2.053, 5.5], [-1.344, 5.857, 6.079], [1.343, 1.495, 6.079], [1.343, 5.857, 6.079], [-1.344, 1.495, 6.079], [4.029, 4.211, 6.15], [1.342, 4.211, 6.15], [-4.031, 4.211, 6.15], [-1.344, 4.211, 6.15], [-1.344, 4.408, 7.84], [-4.03, 4.408, 7.84], [1.343, 4.408, 7.84], [4.03, 4.408, 7.84], [-1.344, 6.016, 7.819], [1.343, 1.653, 7.819], [1.343, 6.016, 7.819], [-1.344, 1.653, 7.819], [-0.0, 6.549, 8.544], [2.687, 2.186, 8.544], [-2.687, 2.186, 8.544], [-0.0, 2.186, 8.544], [-0.0, 8.196, 8.544], [2.687, 3.834, 8.544], [-2.687, 3.834, 8.544], [-0.0, 3.834, 8.544], [-0.002, 4.376, 10.13], [-2.685, 4.376, 10.13], [2.683, 4.376, 10.137], [-0.001, 0.015, 10.134], [-0.005, 6.017, 10.135], [-2.686, 6.016, 10.133], [2.683, 6.012, 10.127], [0.002, 1.65, 10.127], [-1.349, 6.575, 10.849], [1.342, 2.2, 10.847], [1.344, 6.562, 10.837], [-1.344, 2.188, 10.839], [4.028, 3.849, 10.868], [1.338, 3.84, 10.859], [-4.029, 3.837, 10.849], [-1.342, 3.829, 10.844], [-1.336, 3.676, 12.506], [-4.02, 3.683, 12.515], [1.325, 3.69, 12.537], [4.021, 3.7, 12.559], [-1.356, 6.421, 12.511], [1.34, 2.039, 12.501], [1.344, 6.406, 12.5], [-1.343, 2.024, 12.496], [-0.007, 5.827, 13.092], [-2.689, 5.787, 13.133], [2.678, 5.811, 13.152], [0.001, 1.44, 13.137], [0.027, 8.608, 13.185], [2.656, 4.246, 13.201], [-2.666, 4.216, 13.155], [-0.028, 4.28, 13.168], [-2.933, 5.893, 15.481], [-1.034, 7.163, 15.448], [-3.292, 8.307, 15.24], [-0.345, 4.783, 15.237], [0.585, 8.799, 15.214], [-1.675, 9.919, 15.424], [1.34, 6.359, 15.437], [0.224, 11.187, 15.446], [2.986, 7.961, 15.154], [-1.842, 4.881, 17.311], [-0.047, 6.304, 17.366], [-2.492, 7.299, 17.362], [-4.824, 8.268, 17.33], [1.687, 7.834, 17.291], [-0.713, 8.753, 17.33], [-3.048, 9.729, 17.37], [1.077, 10.195, 17.39], [-1.314, 11.253, 17.304], [-0.904, 3.857, 19.332], [0.887, 5.311, 19.332], [-1.501, 6.281, 19.332], [-3.89, 7.25, 19.332], [2.678, 6.766, 19.332], [0.29, 7.735, 19.332], [-2.098, 8.704, 19.332], [2.081, 9.189, 19.332], [-0.307, 10.158, 19.332], [-2.894, 6.119, 21.333], [-1.103, 7.573, 21.333], [-3.491, 8.543, 21.333], [-0.506, 5.15, 21.333], [0.688, 9.028, 21.333], [-1.7, 9.997, 21.333], [1.285, 6.604, 21.333], [0.091, 11.451, 21.333], [3.076, 8.058, 21.333]]}, "run_times": ["search of a film's placings with PET-MAD (100 atoms): 63 s on 16 vCPUs (AMD EPYC).", "r²SCAN+rVV10 relaxation of a slab, 5 runs (36 to 100 atoms): 45 to 575 s each on 16 vCPUs (AMD EPYC, Intel Xeon).", "r²SCAN+rVV10 levels of a slab (100 atoms): 105 s on 16 vCPUs (AMD EPYC)."]}